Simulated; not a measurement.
{"formula": "Ba3ThSe5S2", "space_group": "Imm2", "property": "point defect", "of": {"defect": "Br on S's site"}, "method": {"name": "r²SCAN+rVV10 supercell at one k-point, searched from several starting structures in PBEsol, corrected for its size, and set against HSE06's band edges", "program": "VASP 6.6.1, with our DFT code for the band edges and the permittivity, and pydefect 0.10.1 for the correction", "known_error": "Twenty donors' levels were 0.15 eV from measured ones on average, but the seven deeper than 0.1 eV were 0.4 off and the worst 1.4, and localised holes were up to 0.8 eV too deep; formation energies were 0.5 eV off for Schottky and Frenkel pairs, nearly all in halides, and a like calculation of neutral oxygen vacancies was 0.8 eV off."}, "notes": ["Charges from +1 to −1 were calculated, in a supercell of 55 atoms whose images lie 11.7 Å apart. There, at one mean-value k-point, away from Γ, VASP relaxed eleven defect structures with PBEsol, and then, with r²SCAN+rVV10, the best at each charge that the defect held. A relaxation stops, often at its first step in the second functional, once it is predicted to gain under 4 meV more in the first or 8 meV in the second, and that gain is counted. One that runs out of steps may have up to 50 meV left. The size correction (after Kumagai and Oba) uses a static permittivity of 10.3 to 13.3 by axis.", "The remaining notes are on the crystal's structure and ground state.", "The gap in r²SCAN+rVV10 is typically 20 to 30% too narrow, by our tests."], "caution": "Some of these results are doubtful; see the notes after them.", "structure": {"cell": {"a": 5.818, "b": 12.45, "c": 9.342}, "sites": [["Ba", "2a", 0, 0, 0], ["Ba", "4d", 0, 0.2625, 0.2986], ["Th", "2b", 0, 0.5, 0.92], ["Se", "2a", 0, 0, 0.3603], ["Se", "4d", 0, 0.2652, 0.9537], ["Se", "4d", 0, 0.4046, 0.6177], ["S", "4c", 0.3196, 0, 0.7088]], "relaxed_in": "r²SCAN+rVV10", "starting_structure": "a calculated one, made by putting other elements into a structure from the Materials Project or the Crystallography Open Database and relaxing it with the learned potential PET-OMat"}, "values": {"host_band_gap_eV": 2.48, "stable_charges": [1, 0, -1], "transition_levels": [{"charges": "+1/0", "above_valence_band_eV": 0.82, "below_conduction_band_eV": 1.66}, {"charges": "0/-1", "above_valence_band_eV": 0.87, "below_conduction_band_eV": 1.61, "kind": "hole localised at the defect"}], "formation_energy_with_fermi_level_at_valence_band_top_eV": {"+1": 0.13, "0": 0.95, "-1": 1.82}, "formation_energy_with_fermi_level_in_mid_gap_eV": 0.58, "growth_for_these_energies": {"favours_the_defect": "most", "chemical_potentials_from_elements_at_0_K_eV": {"Br": -1.51, "S": -0.47}, "in_equilibrium_with": ["the phases into which the crystal would decompose, in its place", "solid BaSe from the Materials Project", "solid BaSe₃ from the Materials Project", "solid BaTh₂S₅ from the Materials Project", "solid Ba₃ThSe₇ from the Materials Project", "solid BaBr₂ from the Materials Project"]}, "unpaired_electrons": {"+1": 0, "0": 1, "-1": 0}, "capture_of_a_carrier": {"charge_before": 0, "captures": "electron", "zero_phonon_line_eV": 1.61, "relaxation_energy_eV": 0.58, "mean_phonon_energy_meV": 20, "huang_rhys_factor": 28.7, "classical_barrier_to_nonradiative_capture_eV": 0.46, "emission_peak_if_radiative_eV": 1.03, "emission_width_at_300_K_eV": 0.42}}, "ground_state": {"method": "r²SCAN+rVV10", "program": "our DFT code", "energy_above_hull_meV_per_atom": 33, "magnetic_order": "none"}, "notes_on_the_results": {"notes": ["Aligned by the mean electrostatic potential, HSE06's valence-band top lies 0.29 eV below r²SCAN+rVV10's, and its conduction-band bottom 0.39 eV above r²SCAN+rVV10's, whose gap is 1.80 eV with the supercell's settings. These values leave out spin–orbit coupling, which narrows the ground state's gap by 0.05 eV. Unless it is said below, a deep level stays put while those edges move, so its depth changes by that edge's shift.", "At the level (0/−1) the hole is localised on a single S (one with 3 Ba and 1 Th neighbours). Its energy is taken from the orbital that it empties, in the distorted cell with that orbital filled, since r²SCAN would spread it out, and moves with the valence-band top from r²SCAN to HSE06.", "At a charge of +1, it has 1 Th at 3.06 Å, 3 Ba at 3.21 to 3.34 Å, 2 S at 3.28 to 3.49 Å and 1 Se at 3.72 Å, where S had 1 S at 2.10 Å, 1 Th at 2.89 Å, 3 Ba at 3.25 to 3.30 Å and 1 Se at 3.75 Å, and lies 0.3 Å off the site, and one S atom has moved 1.1 Å away from the defect's site. At a charge of −1, it has 2 S at 3.10 to 3.28 Å, 1 Th at 3.11 Å, 3 Ba at 3.13 to 3.47 Å and 1 Se at 3.45 Å, where S had 1 S at 2.10 Å, 1 Th at 2.89 Å and 3 Ba at 3.25 to 3.30 Å, and lies 0.7 Å off the site. At a charge of 0 the defect has the localised hole. 54% of its orbital is on one S, with 21% on one Se and 9% on one Br nearby. The S's bond to Th, of 2.78 Å, lengthens by 0.04 Å, and its 3 bonds to Ba, of 3.09 to 3.31 Å, lengthen by 0.14 Å.", "These energies put the crystal 33 meV per atom above its competing phases of other formulas, so it is taken as level with them, which narrows the chemical potentials' range or fixes them.", "At a charge of 0 the defect can capture an electron from the conduction-band bottom, which frees 1.61 eV. The atoms then move, by 4.4 amu^½ Å in mass-weighted distance, and give 0.58 eV to phonons, so the emission peaks at 1.03 eV. Of that relaxation, 0.14 eV is the correction for the cell's size, mostly for the ions' polarisation beyond it. The motion and its forces are only those within the cell. By the forces that set off that motion, the phonons' mean energy is 20 meV, and so the Huang–Rhys factor is 29. That makes the band 0.26 eV wide at half its height in the cold, and 0.42 eV at 300 K. The two states' parabolas cross 0.46 eV up, which is the classical barrier to capture without light. Any error in HSE06's gap passes into these energies. Stiff modes rule the phonons' mean energy, so the Huang–Rhys factor is a lower bound. The electron is taken from its band's edge, though by this method it first traps itself in this crystal, by 0.76 eV, which would lower the zero-phonon line by as much. In our tests in GaN, this method's emission peaks were 0.15 to 0.9 eV too low.", "Br₂ is taken as no richer than at 1000 K and 1 bar, and all else is at 0 K. With the Fermi level less than 0.66 eV below the conduction-band bottom its energy is below zero, so it would form until it had pushed the Fermi level back.", "The charge 0 is stable by only 0.02 eV, which is within this method's error, so it may not be stable at all. Only the nearest neighbours are listed, so longer bonds may be left out. HSE06 often makes so wide a gap too narrow, by a few tenths of an eV or, in the widest, by over 2 eV, so levels may lie further from one edge or both than is given, and one just inside the true gap may be missed. The edges' error also passes into the formation energies of charged states, and of those with a shallow or localised carrier."]}, "run_times": {"this_property": ["Our DFT code, r²SCAN single point, 2 runs (11 atoms): 14 s (32 k-points) and 29 s (135 k-points) on 4 vCPUs (Intel Xeon).", "Our DFT code, r²SCAN single point with band energies, 4 runs (11 atoms): from 14 s (32 k-points, bands at 17 k-points) to 38 s (32 k-points, bands at 57 k-points) on 4 vCPUs, summing to 93 s.", "Our DFT code, HSE06 single point with band energies (11 atoms, 32 k-points, bands at 2 k-points): 1.9 min on 16 vCPUs (Intel Xeon).", "Our DFT code, r²SCAN DFPT Γ-point phonons, permittivity and Born charges with their ground state (11 atoms, 45 k-points, further k-points of its own for the field's response): 35 s on 16 vCPUs (AMD EPYC).", "pydefect, finite-size charge corrections, 26 runs: 1 to 3 s each on 4 vCPUs, summing to 52 s.", "Its runs, timed or not, include those on the perfect crystal, and any on an element, but not those behind its hull of competing phases."]}}